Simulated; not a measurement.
{"material": "amorphous Ge₁₄Sb₉Te₇₁Se₆", "family": "selector and phase-change alloys", "design": {"base": "Te", "second": "Sb", "second_percent": 9, "third": "Ge", "third_percent": 14, "fourth": "Se", "fourth_percent": 6}, "nominal_atomic_percent": {"Ge": 14.0, "Sb": 9.0, "Se": 6.0, "Te": 71.0}, "method": "One cell of this glass, which learned potentials quenched from the melt and DFT then relaxed. One cell's values scatter about the glass's. The melts were cooled under a load, which was chosen to bring six trial glasses near their measured densities. So fast a quench leaves more disorder than a real glass has, and the composition may really crystallise or unmix. VASP then calculated the cells in r²SCAN+rVV10 at one k-point, without spin. A cell counts as relaxed if no force is over 0.15 eV/Å. A learned potential proposes how the ions follow a strain or a field, and directions in which it slides are pinned. That can leave one cell's modulus a fifth too high. The moduli are Voigt's averages, an upper bound. Neighbours are counted within 0.4 Å of the sum of their covalent radii but not across four-membered rings, and their means are over the atoms. The mean bond length averages each kind of bond's median. The formation energy is from the elements' crystals and molecules, whose runs had their own cutoff and k-meshes, with no correction. The electrons' responses are plain r²SCAN's. The spectrum is of independent electrons on a finer mesh, with the empty bands raised by HSE06's shift. Tauc's line is fitted where α is 100,000 to 400,000 per cm. The index is at 1550 nm, from that spectrum alone. The index leaves out the defects' absorption, below the Tauc gap or under 0.25 eV in r²SCAN. A nearly gapless cell's index can be a fifth from the others'.", "check_against_measurements": {"summary": "Against measurements on chalcogenide films and glasses, this method's mean error, and its root-mean-square error in a change, were: density 3% low and 4% (32 cases, and 1 with no value); Young's modulus 14% low and 20% (32 cases); index 7% high and 11% (18 cases); dielectric constant κ 4% high and 24% (8 cases, and 2 with no value); Tauc gap 22% low and 29% (27 cases). Over amorphous materials of all sorts, they were 1% high and 2% for 50 bond lengths, and 1% high and 13% for 53 coordination numbers. Between like materials the Tauc gap did no better than predicting no change. There were too few cases to judge dielectric constant κ. No formation energy or thermal conductivity was compared.", "properties": {"density": {"bar": "met", "least_change_taken_as_resolved": "10%"}, "Young's modulus": {"bar": "missed, with an error in a change of 20%, against a bar of 13% and 44% for predicting no change", "least_change_taken_as_resolved": "22%"}, "refractive index": {"bar": "missed, with an error in a change of 11%, against a bar of 3.5% and 22% for predicting no change", "least_change_taken_as_resolved": "13%"}, "mean bond length": {"bar": "missed, with an error in a change of 2.7% among films, against a bar of 2% and 22% for predicting no change", "least_change_taken_as_resolved": "4%"}, "mean coordination number": {"bar": "missed, with an error in a change of 13% (15% among films), against a bar of 10% and 69% for predicting no change", "least_change_taken_as_resolved": "17%"}}, "failed": {"Tauc gap, between like materials": "an error in a change of 29%, against a bar of 9% and 24% for predicting no change"}}, "atoms_in_the_cell": {"Ge": 14, "Sb": 8, "Se": 6, "Te": 70}, "density_g_per_cm3": 5.554, "youngs_modulus_gpa": 21.65, "mean_coordination": 2.51, "mean_bond_length_angstrom": 2.736, "formation_energy_ev_per_atom": 0.034, "refractive_index": 4.445, "tauc_gap_ev": 0.681, "bulk_modulus_gpa": 16.563, "shear_modulus_gpa": 8.443, "hse06_gap_between_levels_at_gamma_ev": 0.788, "failures": ["It gave no response to a field. The electrons didn't reach self-consistency."], "structure_from_the_learned_potential": {"cubic_cell_side_angstrom": 14.957, "positions_angstrom": {"Ge": [[3.502, 7.851, 9.152], [7.809, 14.81, 13.278], [11.866, 3.084, 13.742], [0.263, 2.374, 14.951], [12.466, 9.5, 2.695], [8.526, 13.295, 9.703], [5.725, 1.005, 10.348], [14.896, 10.553, 12.131], [11.252, 6.4, 12.284], [3.666, 4.442, 10.757], [11.222, 9.652, 13.868], [8.486, 12.018, 2.965], [3.116, 8.582, 13.164], [1.249, 3.922, 1.687]], "Sb": [[11.111, 6.735, 5.704], [12.505, 2.643, 5.634], [9.955, 8.394, 9.568], [8.638, 2.706, 6.628], [4.164, 2.525, 14.193], [0.36, 6.603, 3.986], [12.033, 4.505, 9.263], [11.822, 12.389, 11.026]], "Se": [[0.057, 3.508, 3.694], [10.615, 10.081, 1.297], [12.471, 7.185, 3.223], [10.462, 4.096, 12.127], [13.558, 10.629, 10.158], [12.758, 6.81, 10.483]], "Te": [[12.514, 9.162, 6.997], [2.784, 4.828, 13.232], [4.906, 9.154, 5.72], [9.433, 5.965, 8.214], [4.826, 8.759, 11.206], [14.192, 14.013, 8.281], [11.138, 1.726, 7.945], [6.535, 14.438, 8.371], [14.721, 10.175, 1.539], [13.48, 14.728, 10.92], [6.146, 9.259, 0.961], [0.973, 9.444, 4.079], [8.936, 7.539, 12.038], [13.365, 11.442, 14.067], [4.669, 7.075, 14.696], [1.652, 0.576, 3.111], [6.925, 14.26, 2.178], [13.43, 0.815, 1.115], [12.405, 7.235, 14.422], [9.436, 0.264, 11.244], [1.97, 0.773, 13.825], [3.308, 1.952, 9.928], [7.048, 5.022, 1.48], [10.652, 12.515, 8.405], [11.844, 0.442, 13.794], [11.27, 3.766, 1.277], [8.752, 0.204, 5.208], [5.578, 7.206, 7.611], [6.065, 5.418, 10.705], [6.4, 6.458, 3.916], [2.731, 10.903, 14.382], [12.183, 11.057, 4.787], [9.571, 5.937, 0.701], [14.733, 2.963, 9.784], [0.113, 1.724, 7.315], [0.672, 8.05, 12.423], [8.158, 12.087, 5.676], [4.096, 12.001, 3.383], [1.913, 13.536, 8.726], [2.057, 12.074, 11.907], [11.087, 13.084, 2.775], [8.645, 9.309, 6.061], [5.34, 14.465, 12.487], [7.951, 2.181, 14.483], [8.914, 1.298, 1.98], [2.384, 3.429, 5.53], [4.788, 2.872, 7.087], [8.783, 7.991, 3.623], [7.92, 11.323, 11.251], [8.579, 12.691, 14.552], [0.875, 6.423, 1.206], [2.483, 12.719, 5.902], [0.145, 13.676, 4.483], [7.457, 2.938, 10.692], [2.991, 13.799, 1.399], [11.557, 14.624, 5.131], [3.026, 6.094, 5.116], [4.759, 11.291, 7.532], [6.223, 3.159, 4.644], [3.754, 3.2, 1.94], [5.676, 0.322, 4.557], [1.936, 5.774, 9.36], [14.234, 3.905, 13.085], [7.415, 9.647, 9.074], [3.404, 9.379, 2.467], [0.078, 7.975, 7.401], [10.058, 4.036, 4.572], [13.376, 5.217, 6.812], [2.086, 9.853, 8.287], [5.729, 11.572, 14.398]]}}, "structure_relaxed_by_dft": {"cubic_cell_side_angstrom": 15.048, "positions_angstrom": {"Ge": [[3.334, 7.896, 9.239], [7.872, 14.921, 13.287], [11.957, 3.093, 13.876], [0.36, 2.354, 14.986], [12.526, 9.503, 2.724], [8.553, 13.377, 9.713], [5.772, 1.055, 10.356], [14.927, 10.605, 12.147], [11.336, 6.442, 12.377], [3.635, 4.521, 10.835], [11.264, 9.69, 13.971], [8.678, 12.06, 2.94], [3.096, 8.737, 13.242], [1.269, 3.907, 1.669]], "Sb": [[11.195, 6.63, 5.762], [12.732, 2.628, 5.732], [10.035, 8.481, 9.57], [8.799, 2.587, 6.667], [4.233, 2.7, 14.251], [0.382, 6.59, 3.991], [12.099, 4.499, 9.405], [11.846, 12.457, 11.051]], "Se": [[0.067, 3.597, 3.695], [10.678, 10.116, 1.319], [12.541, 7.192, 3.22], [10.531, 4.142, 12.289], [13.59, 10.693, 10.17], [12.835, 6.828, 10.561]], "Te": [[12.599, 9.13, 6.997], [2.78, 4.978, 13.309], [4.746, 9.277, 5.836], [9.436, 6.062, 8.205], [4.724, 8.886, 11.222], [14.323, 14.156, 8.399], [11.288, 1.701, 7.998], [6.484, 14.423, 8.383], [14.758, 10.213, 1.555], [13.497, 14.822, 11.074], [6.138, 9.473, 0.976], [0.959, 9.498, 4.053], [9.012, 7.534, 12.021], [13.401, 11.504, 14.085], [4.75, 7.282, 14.745], [1.472, 0.556, 3.139], [6.954, 14.301, 2.201], [13.748, 0.66, 1.03], [12.466, 7.266, 14.543], [9.45, 0.306, 11.221], [2.125, 0.861, 13.825], [3.379, 2.067, 9.931], [7.06, 5.198, 1.403], [10.707, 12.647, 8.405], [11.949, 0.472, 13.87], [11.33, 3.737, 1.316], [8.902, 0.158, 5.169], [5.451, 7.345, 7.707], [6.067, 5.439, 10.764], [6.398, 6.369, 3.887], [2.728, 11.079, 14.407], [12.282, 11.047, 4.842], [9.705, 5.965, 0.757], [14.706, 2.975, 10.111], [0.143, 1.768, 7.597], [0.643, 8.117, 12.545], [8.268, 12.029, 5.61], [4.113, 12.133, 3.397], [1.942, 13.497, 8.81], [2.01, 12.13, 11.882], [11.271, 13.145, 2.77], [8.655, 9.315, 6.157], [5.395, 14.572, 12.497], [7.977, 2.139, 14.576], [8.902, 1.295, 2.029], [2.468, 3.403, 5.537], [4.866, 2.934, 7.025], [8.876, 7.833, 3.83], [8.091, 11.395, 11.322], [8.613, 12.82, 14.614], [0.946, 6.426, 1.2], [2.517, 12.807, 6.046], [0.044, 13.752, 4.59], [7.516, 2.996, 10.675], [2.998, 13.898, 1.488], [11.693, 14.685, 5.099], [2.938, 6.148, 5.387], [4.906, 11.584, 7.437], [6.346, 3.112, 4.613], [3.794, 3.196, 1.938], [5.694, 0.294, 4.55], [1.794, 5.778, 9.465], [14.32, 3.973, 13.237], [7.461, 9.708, 9.203], [3.392, 9.56, 2.449], [0.145, 7.995, 7.245], [10.248, 3.955, 4.646], [13.536, 5.17, 6.997], [1.802, 9.856, 8.514], [5.778, 11.698, 14.386]]}}, "run_times": ["melt and quench on a learned NEP in LAMMPS, and an anneal on PET-MAD-S 1.6, 6 runs (97 to 102 atoms): 889 to 994 s each on 4 vCPUs (AMD EPYC).", "r²SCAN+rVV10 relaxation in VASP, 6 runs (97 to 102 atoms): 873 to 4,333 s each on 16 vCPUs (AMD EPYC, Intel Xeon).", "r²SCAN response to a field in VASP (97 atoms): 2,963 s on 16 vCPUs (AMD EPYC).", "r²SCAN+rVV10 force constants in VASP (97 atoms): 726 s on 16 vCPUs (AMD EPYC).", "r²SCAN+rVV10 elastic constants in VASP, 6 runs (97 to 102 atoms): 1,156 to 1,760 s each on 16 vCPUs (AMD EPYC, Intel Xeon).", "HSE06 levels in VASP, 4 runs (97 to 102 atoms): 239 to 347 s each on 16 vCPUs (AMD EPYC).", "r²SCAN optical spectrum in VASP, 4 runs (97 to 102 atoms): 786 to 926 s each on 16 vCPUs (AMD EPYC).", "r²SCAN response to a field in VASP, with no result, 3 runs: 121 to 8,214 s each on 16 vCPUs (AMD EPYC, Intel Xeon)."]}